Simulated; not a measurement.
{"formula": "Ti2Mo3Si4", "space_group": "P2_1/c", "property": "optical response and colour of a metal", "method": {"name": "r²SCAN", "program": "dft", "known_error": "In our tests on 21 metals, its reflectance near 633 nm missed the measured one by 4 percentage points in the median, but by 19 to 28 in copper, TiN and AuAl₂, and in an earlier test by 38 in VN."}, "notes": ["The spectrum is that of independent particles, without local fields or spin–orbit coupling. The free electrons' damping isn't calculated, but taken as 0.1 eV. The transitions between bands are smeared by 0.1 eV, and their lifetimes, which would smooth peaks and dips, are left out.", "A reflectance is a flat surface's at normal incidence, and the colour is that of its mirror reflection in daylight. They and ε are means over polarisations. The film is free-standing and has that mean ε, and the sunlight is AM1.5G. The sphere is far smaller than the wavelength, and a value for a range is a mean over photon energy.", "The lowest plasmon is taken as the first energy at which ε₁ rises through zero with an ε₂ under 2, or under 5 if that zero is sharp. The strongest peak of energy loss can lie far higher. Over 8 eV ε₁ often grazes zero, so the plasmon can be many eV wide, and another zero could have counted. Its energy hasn't been tested against measurement."], "caution": "The crystal's structure or ground state is in some doubt; see the notes after the results.", "structure": {"cell": {"a": 6.562, "b": 6.632, "c": 6.419, "beta": 109.15}, "sites": [["Ti", "4e", 0.3078, 0.1682, 0.4365], ["Mo", "2a", 0, 0, 0], ["Mo", "4e", 0.2565, 0.6681, 0.2516], ["Si", "4e", 0.0086, 0.1318, 0.632], ["Si", "4e", 0.4192, 0.5365, 0.6452]], "relaxed_in": "r²SCAN", "starting_structure": "a calculated one from the Alexandria database"}, "values": {"unscreened_plasma_energy_of_free_electrons_eV": 2.96, "polarisation_of_plasmon_and_onset": "none, as they are those of the mean ε", "lowest_plasmon_eV": 20.6, "interband_onset_eV": null, "reflectance_percent": {"450 nm": 46, "550 nm": 47, "633 nm": 50, "650 nm": 51}, "permittivity_at_633_nm": {"ε1": -0.15, "ε2": 16}, "interband_ε2": {"0.5 eV": 98, "0.75 eV": 64, "1 eV": 40, "1.25 eV": 32, "1.5 eV": 23, "2 eV": 16, "3 eV": 14, "5 eV": 10}, "plasmonic_quality_−ε1/ε2_at_633_nm": 0.01, "colour_CIELAB": {"L*": 74, "a*": 2, "b*": 1, "C*": 2}, "sunlight_absorbed_by_an_opaque_piece_percent": 42, "daylight_through_a_10_nm_film_percent": 29, "width_of_hyperbolic_range_eV": 0.0, "absorption_of_a_small_sphere_in_water_um2_per_um3": {"400 to 700 nm": 15, "700 to 1350 nm": 5.6}, "mean_interband_ε2_from_800_to_2500_nm": 47}, "ground_state": {"method": "r²SCAN", "program": "dft", "energy_above_hull_meV_per_atom": 40, "magnetic_order": "none"}, "notes_on_the_results": {"notes": ["The mean ε₁ first rises through zero at 1.98 eV, but with an ε₂ of 16 that is too damped to count as a plasmon. The lowest zero that is sharp, or has little loss, is the plasmon at 20.60 eV.", "The mean ε₂ of the transitions between bands is already over 1 at 0.3 eV, the lowest energy that is looked at, so no onset is given. A clear window, in which it stays under 1 just above the plasmon, is looked for only where the plasmon lies under 5 eV.", "At 633 nm, by axis, ε is −2.5 + 20i at 39° from a, −0.20 + 14i along b and 2.2 + 15i at 20° from c. Depending on the polarisation, the reflectance runs from 47 to 56%, a contrast of 9 points.", "The absorption of a small sphere of it in water has no strong, clear peak between 0.5 and 5 eV, but rises to 42 μm² per μm³ by 5 eV. The sphere's plasmon needs ε₁ near −3.5 and a small ε₂.", "From 6.53 eV to 7.69 eV, ε₁ is negative for one polarisation and positive for another, and that is the widest of several such stretches. But to count as hyperbolic it has to be larger in size than ε₂ in both, and no such range is 0.05 eV wide. Within that stretch it comes nearest at 7.39 eV, where ε is −2.0 + 11i at 8° from a and 2.0 + 11i nearly perpendicular to the ab plane.", "The remaining notes are on the crystal's structure and ground state.", "Another structure of this formula, one built by analogy with a form of Lu₂Mo₃Si₄, in space group Pnma, lies 29 meV per atom below the crystal."]}, "run_times": {"this_property": ["r²SCAN single point with independent-particle optics (18 atoms, 240 k-points, 120-point k-mesh for the optics, 215 bands, k·p interpolation between the k-points): 1.8 min on 16 vCPUs (Intel Xeon)."]}}